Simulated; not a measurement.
{"formula": "Y6Ag5Au", "space_group": "Cmmm", "property": "relaxed structure and formation energy", "method": {"name": "r²SCAN", "program": "dft", "known_error": "On alloys and other crystals with few anions or none in our tests, it missed measured formation enthalpies by 0.05 eV per atom and volumes by 1.5% on average. Its competing phases and elements may have used any of our builds. Put on one zero, their energies agreed within 0.13 meV per atom in nine of ten, but about one magnetic run in fifty ended in another state."}, "notes": ["A learned potential took the relaxation's first steps, and DFT finished it. No distortion of lower symmetry was looked for, except any that an order of spins or orbitals brings, so the crystal may be unstable against one.", "The values with spin–orbit coupling rest on a further run, with no atom moved. All the others leave it out.", "The hull is built from a list of measured and predicted phases of these elements, in the same method. Most of those were relaxed by a learned potential and then loosely by DFT, which in a few left the potential's cell as it was.", "In our tests the cohesive energies of 22 transition metals missed by 0.4 eV per atom on average, and a compound carries its elements' errors in proportion.", "The states at the Fermi level are averaged over about 0.1 eV.", "A label such as Y1 counts that element's sites, in the structure's order.", "The formation energy is relative to hcp Y (ferromagnetic in r²SCAN, unlike the real metal; the moments lower that metal by about 40 meV per Y atom), fcc Ag and fcc Au.", "Our list of phases has no other structure of this formula, so none was compared."], "values": {"formation_energy_eV_per_atom": -0.428, "energy_above_hull_meV_per_atom": 1, "cohesive_energy_eV_per_atom": 3.97, "band_gap_eV": 0.0, "states_at_fermi_level_per_eV_per_atom": 0.59, "unenhanced_sommerfeld_coefficient_mJ_per_K2_per_mol_of_atoms": 1.4, "density_g_per_cm3": 7.43, "volume_Å3_per_atom": 23.65, "magnetic_order": "none", "formation_energy_with_spin_orbit_eV_per_atom": -0.436, "band_gap_with_spin_orbit_eV": 0.0, "states_at_fermi_level_with_spin_orbit_per_eV_per_atom": 0.6, "dimensions_of_bonding": 3, "is_polar": false, "nearest_neighbours_Å": {"Y–Ag": 3.09, "Y–Au": 3.11}, "neighbours": {"Y1": "2 Au at 3.11 Å, 6 Ag (2 at 3.14, 2 at 3.15 and 2 at 3.18 Å) and 6 Y (1 at 3.56, 4 at 3.60 and 1 at 3.68 Å)", "Y2": "7 Ag at 3.09 to 3.16 Å, 1 Au at 3.11 Å and 6 Y at 3.60 to 3.65 Å", "Ag1": "8 Y (4 at 3.11 and 4 at 3.15 Å), 4 Ag at 3.61 Å and 2 Au at 3.62 Å", "Ag2": "8 Y (4 at 3.13, 2 at 3.14 and 2 at 3.16 Å) and 6 Ag (2 at 3.61, 2 at 3.62 and 2 at 3.63 Å)", "Ag3": "8 Y (2 at 3.09, 4 at 3.13 and 2 at 3.18 Å), 4 Ag (2 at 3.51 and 2 at 3.62 Å) and 2 Au at 3.67 Å", "Au": "8 Y at 3.11 Å and 6 Ag (2 at 3.62 and 4 at 3.67 Å)"}, "lowest_mixture_of_other_formulas": [{"formula": "YAg", "space_group": "Pm-3m", "share_of_atoms": 0.833, "formation_energy_eV_per_atom": -0.323, "structure_is_from": "the Materials Project"}, {"formula": "YAu", "space_group": "Cmcm", "share_of_atoms": 0.167, "formation_energy_eV_per_atom": -0.957, "structure_is_from": "the Materials Project"}], "energy_above_that_mixture_meV_per_atom": 1}, "structure": {"cell": {"a": 5.11, "b": 15.344, "c": 7.238}, "sites": [["Y", "4k", 0, 0, 0.2539], ["Y", "8n", 0, 0.3352, 0.2507], ["Ag", "2b", 0.5, 0, 0], ["Ag", "4i", 0, 0.1662, 0], ["Ag", "4j", 0, 0.1715, 0.5], ["Au", "2c", 0.5, 0, 0.5]], "relaxed_in": "r²SCAN", "before_relaxation": {"source": "a calculated one from the Alexandria database", "space_group": "Cmmm", "cell": {"a": 5.159, "b": 15.496, "c": 7.228}, "sites": [["Y", "4k", 0, 0, 0.2535], ["Y", "8n", 0, 0.3351, 0.2509], ["Ag", "2b", 0.5, 0, 0], ["Ag", "4i", 0, 0.1664, 0], ["Ag", "4j", 0, 0.171, 0.5], ["Au", "2c", 0.5, 0, 0.5]]}}, "notes_on_the_results": {"notes": ["The relaxed crystal is itself among the listed phases, one from Alexandria.", "No lower state came from starting with parallel spins."]}, "run_times": {"relaxation_and_ground_state": ["The learned potential PET-MAD, first guess at the structure, which DFT may not use (12 atoms): 11 s on 4 vCPUs (AMD EPYC).", "r²SCAN single point, 2 runs (12 atoms): 16 s (144 k-points, light settings) and 22 s (48 k-points, spin-polarised) on 4 vCPUs (AMD EPYC).", "r²SCAN single point, 3 runs (12 atoms): from 10 s to 13 s (both of those: 144 k-points, spin-polarised, light settings) on 16 vCPUs (AMD EPYC), summing to 35 s.", "r²SCAN relaxation (12 atoms, 144 k-points, 4 steps): 11 s on 16 vCPUs (AMD EPYC).", "r²SCAN single point with band energies (12 atoms, 160 k-points, bands at 152 k-points): 19 s on 16 vCPUs (AMD EPYC).", "r²SCAN single point with density of states (12 atoms, 72 k-points, 576-point k-mesh for the density of states): 13 s on 16 vCPUs (AMD EPYC).", "r²SCAN+SOC single point with density of states (12 atoms, 72 k-points, 576-point k-mesh for the density of states): 39 s on 16 vCPUs (AMD EPYC).", "Together these used 34 vCPU-minutes."]}}